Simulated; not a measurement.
{"formula": "Mg15Hf", "space_group": "P-6m2", "property": "plasma frequency and Fermi velocity", "method": {"name": "r²SCAN", "program": "The DFT code and BoltzTraP2 26.3.1", "known_error": "In our tests on 28 metals, its plasma frequencies missed the measured ones by 13% in the median and were mostly too high, most of all in the magnets Fe and FeSn, at 1.7 and 2.6 times the measured."}, "notes": ["BoltzTraP2 interpolated the bands from 135 irreducible k-points. The sums over the Fermi surface are at 300 K, without spin–orbit coupling. The plasma frequency is Drude's, unscreened. All electrons are taken to have one mean free path λ, which isn't calculated. Correlations that make electrons heavier are left out."], "structure": {"cell": {"a": 6.383, "c": 10.16}, "sites": [["Mg", "1a", 0, 0, 0], ["Mg", "2h", "1/3", "2/3", 0.2548], ["Mg", "3j", 0.4994, 0.5006, 0], ["Mg", "3k", 0.5033, 0.4967, 0.5], ["Mg", "6n", 0.8363, 0.1637, 0.2521], ["Hf", "1b", 0, 0, 0.5]], "relaxed_in": "r²SCAN", "starting_structure": "a calculated one from the Alexandria database"}, "values": {"plasma_frequency_eV": 3.72, "rms_fermi_velocity_1e5_m_per_s": 5.13, "resistivity_times_mean_free_path_1e-16_ohm_m2": 20.9, "lowest_plasma_frequency_eV": 2.87, "highest_plasma_frequency_eV": 4.08, "resistivity_times_mean_free_path_along_best_axis_1e-16_ohm_m2": 17.7, "resistivity_times_mean_free_path_along_worst_axis_1e-16_ohm_m2": 32.7}, "ground_state": {"method": "r²SCAN", "program": "dft", "energy_above_hull_meV_per_atom": 44, "magnetic_order": "none"}, "notes_on_the_results": {"notes": ["The plasma frequency is 4.08 eV in the ab plane and 2.87 along c, with a root mean square of 3.72. On their own k-mesh, these sums have 0.45 states per eV and atom at the Fermi level.", "The resistivity times λ is 17.7 × 10⁻¹⁶ Ω m² in the ab plane and 32.7 along c, with a harmonic mean of 20.9."]}, "run_times": {"this_property": ["r²SCAN single point with band energies, 5 runs (16 atoms, 144 k-points): from 12 s (bands at 30 k-points) to 48 s (bands at 320 k-points) on 16 vCPUs (AMD EPYC), summing to 2.2 min.", "BoltzTraP2, band interpolation and Boltzmann transport, 3 runs (16 atoms): from 4 s (9 bands, 30 irreducible k-points) to 5 s (10 bands, 135 irreducible k-points) on 4 vCPUs (AMD EPYC), summing to 14 s.", "Together these used 36 vCPU-minutes."]}}